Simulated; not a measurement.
{"formula": "Na2Be4(B2O5)(BO3)2", "space_group": "P1", "property": "relaxed structure and ground state", "method": {"name": "MS2", "program": "VASP 6.6.1", "in_general": "The crystal is relaxed with density functional theory in VASP, a plane-wave PAW code, using MS2, a meta-GGA functional, with spin. DFT starts from a learned potential's guess (PET-MAD or PET-OMat) where that lies near the starting structure, and from the starting structure too where the guess goes far. A few collinear magnetic orders are tried wherever a moment survives, and the relaxation keeps the starting symmetry unless such an order lowers it. All this is at 0 K, for perfectly ordered crystals, without zero-point energy, spin–orbit coupling, a Hubbard U or long-range dispersion forces. VASP gives the energies, forces and stresses, and our own optimiser moves the atoms and the cell, with the stress corrected for the finite cutoff. In our tests, runs on one structure settled in states up to 0.17 eV per atom apart, and volumes were up to 8% too small."}, "structure": {"cell": {"a": 8.824, "b": 12.724, "c": 15.205, "alpha": 89.99, "beta": 89.98, "gamma": 69.63}, "sites": [["Na", "1a", 0, 0, 0], ["Na", "1a", 0.0024, 0.5038, 0.6608], ["Na", "1a", 0.0248, 0.4326, 0.2043], ["Na", "1a", 0.0294, 0.952, 0.5327], ["Na", "1a", 0.1148, 0.5431, 0.9008], ["Na", "1a", 0.1242, 0.9854, 0.7611], ["Na", "1a", 0.1296, 0.467, 0.4363], ["Na", "1a", 0.1846, 0.9089, 0.2974], ["Na", "1a", 0.476, 0.0302, 0.7957], ["Na", "1a", 0.5247, 0.4859, 0.937], ["Na", "1a", 0.5254, 0.9634, 0.2593], ["Na", "1a", 0.5284, 0.4149, 0.4026], ["Na", "1a", 0.6243, 0.004, 0.0389], ["Na", "1a", 0.6265, 0.5136, 0.6996], ["Na", "1a", 0.648, 0.9632, 0.5092], ["Na", "1a", 0.6588, 0.4383, 0.1587], ["Be", "1a", 0.0358, 0.7938, 0.8863], ["Be", "1a", 0.0363, 0.2649, 0.06], ["Be", "1a", 0.0452, 0.2731, 0.5507], ["Be", "1a", 0.0637, 0.7408, 0.392], ["Be", "1a", 0.0995, 0.1879, 0.8887], ["Be", "1a", 0.1053, 0.6875, 0.0545], ["Be", "1a", 0.1086, 0.1512, 0.396], ["Be", "1a", 0.1142, 0.6589, 0.5612], ["Be", "1a", 0.2913, 0.2978, 0.8053], ["Be", "1a", 0.3031, 0.7776, 0.6358], ["Be", "1a", 0.3107, 0.2544, 0.3079], ["Be", "1a", 0.3164, 0.771, 0.1448], ["Be", "1a", 0.3329, 0.1815, 0.6445], ["Be", "1a", 0.3353, 0.7001, 0.8078], ["Be", "1a", 0.3351, 0.1777, 0.136], ["Be", "1a", 0.3598, 0.6517, 0.3016], ["Be", "1a", 0.5341, 0.2809, 0.0617], ["Be", "1a", 0.5409, 0.7903, 0.8966], ["Be", "1a", 0.5466, 0.2541, 0.5548], ["Be", "1a", 0.5518, 0.7558, 0.389], ["Be", "1a", 0.5924, 0.1914, 0.8945], ["Be", "1a", 0.6084, 0.6698, 0.0511], ["Be", "1a", 0.6127, 0.6781, 0.5599], ["Be", "1a", 0.6198, 0.1473, 0.387], ["Be", "1a", 0.7926, 0.2936, 0.8104], ["Be", "1a", 0.8087, 0.7637, 0.1467], ["Be", "1a", 0.8093, 0.7863, 0.6376], ["Be", "1a", 0.8164, 0.2542, 0.3057], ["Be", "1a", 0.83, 0.6975, 0.8049], ["Be", "1a", 0.8353, 0.1668, 0.1382], ["Be", "1a", 0.8373, 0.1895, 0.6467], ["Be", "1a", 0.8559, 0.655, 0.312], ["B", "1a", 0.0629, 0.2395, 0.7234], ["B", "1a", 0.0738, 0.7256, 0.7239], ["B", "1a", 0.0795, 0.1956, 0.2249], ["B", "1a", 0.0844, 0.7091, 0.2237], ["B", "1a", 0.3042, 0.247, 0.9737], ["B", "1a", 0.307, 0.4834, 0.0916], ["B", "1a", 0.3134, 0.7472, 0.9754], ["B", "1a", 0.317, 0.9862, 0.9378], ["B", "1a", 0.3192, 0.4595, 0.2593], ["B", "1a", 0.323, 0.9718, 0.1069], ["B", "1a", 0.3314, 0.9787, 0.6061], ["B", "1a", 0.3322, 0.204, 0.4736], ["B", "1a", 0.3356, 0.7066, 0.4742], ["B", "1a", 0.3416, 0.9579, 0.4374], ["B", "1a", 0.3462, 0.4886, 0.763], ["B", "1a", 0.35, 0.4582, 0.5926], ["B", "1a", 0.5666, 0.7468, 0.7238], ["B", "1a", 0.5678, 0.2301, 0.7257], ["B", "1a", 0.5752, 0.207, 0.2234], ["B", "1a", 0.5913, 0.6937, 0.2225], ["B", "1a", 0.8023, -0.0064, 0.8495], ["B", "1a", 0.8097, 0.2381, 0.9748], ["B", "1a", 0.8184, 0.7399, 0.9747], ["B", "1a", 0.8185, 0.4729, 0.5162], ["B", "1a", 0.8199, 0.2201, 0.4739], ["B", "1a", 0.8216, 0.9875, 0.6817], ["B", "1a", 0.8223, 0.4563, 0.351], ["B", "1a", 0.8276, 0.7208, 0.4733], ["B", "1a", 0.8357, 0.9639, 0.182], ["B", "1a", 0.8407, 0.4896, 0.8467], ["B", "1a", 0.8441, 0.4701, 0.0148], ["B", "1a", 0.8681, 0.9485, 0.3508], ["O", "1a", 0.006, 0.7127, 0.1459], ["O", "1a", 0.012, 0.1785, 0.302], ["O", "1a", 0.0168, 0.6911, 0.3011], ["O", "1a", 0.1888, 0.0205, 0.414], ["O", "1a", 0.2025, 0.5287, 0.5671], ["O", "1a", 0.2093, 0.2546, 0.7227], ["O", "1a", 0.2116, 0.5597, 0.0349], ["O", "1a", 0.2149, 0.7475, 0.7226], ["O", "1a", 0.2146, 0.0593, 0.8807], ["O", "1a", 0.2185, 0.2217, 0.2238], ["O", "1a", 0.2207, 0.2625, 0.8964], ["O", "1a", 0.2292, 0.24, 0.0511], ["O", "1a", 0.2307, 0.7256, 0.2263], ["O", "1a", 0.2318, 0.7579, 0.8968], ["O", "1a", 0.2324, 0.7562, 0.0532], ["O", "1a", 0.2457, 0.7238, 0.5501], ["O", "1a", 0.2454, 0.2247, 0.5501], ["O", "1a", 0.2473, 0.4756, 0.1762], ["O", "1a", 0.2493, 0.2107, 0.396], ["O", "1a", 0.2518, 0.9093, 0.6301], ["O", "1a", 0.2632, 0.4275, 0.7984], ["O", "1a", 0.2598, 0.9755, 0.0219], ["O", "1a", 0.2631, 0.6957, 0.3966], ["O", "1a", 0.2903, 0.3841, 0.3146], ["O", "1a", 0.3083, 0.8959, 0.1652], ["O", "1a", 0.3547, 0.0536, 0.6626], ["O", "1a", 0.3839, 0.567, 0.811], ["O", "1a", 0.3965, 0.0459, 0.1293], ["O", "1a", 0.3974, 0.9698, 0.5214], ["O", "1a", 0.407, 0.4675, 0.6773], ["O", "1a", 0.4092, 0.5213, 0.2853], ["O", "1a", 0.4457, 0.8865, 0.3799], ["O", "1a", 0.4463, 0.3816, 0.5366], ["O", "1a", 0.4573, 0.4127, 0.0686], ["O", "1a", 0.4655, 0.2337, 0.9757], ["O", "1a", 0.4685, 0.9214, 0.9134], ["O", "1a", 0.4768, 0.724, 0.9727], ["O", "1a", 0.4857, 0.7496, 0.8012], ["O", "1a", 0.4899, 0.2237, 0.8033], ["O", "1a", 0.4919, 0.7033, 0.4753], ["O", "1a", 0.4922, 0.217, 0.1464], ["O", "1a", 0.4973, 0.1802, 0.4743], ["O", "1a", 0.5012, 0.2103, 0.6488], ["O", "1a", 0.5021, 0.7206, 0.6481], ["O", "1a", 0.5084, 0.1837, 0.2988], ["O", "1a", 0.5125, 0.6921, 0.1452], ["O", "1a", 0.5162, 0.6917, 0.301], ["O", "1a", 0.6929, 0.5395, 0.0354], ["O", "1a", 0.6991, 0.0617, 0.9087], ["O", "1a", 0.708, 0.2537, 0.7254], ["O", "1a", 0.7118, 0.7633, 0.723], ["O", "1a", 0.7222, 0.2211, 0.2237], ["O", "1a", 0.7205, 0.259, 0.8994], ["O", "1a", 0.7256, 0.0182, 0.3837], ["O", "1a", 0.7294, 0.5516, 0.5735], ["O", "1a", 0.7333, 0.2401, 0.0535], ["O", "1a", 0.7364, 0.7516, 0.5485], ["O", "1a", 0.737, 0.2256, 0.3958], ["O", "1a", 0.738, 0.7462, 0.8969], ["O", "1a", 0.7415, 0.2228, 0.5516], ["O", "1a", 0.7424, 0.735, 0.0521], ["O", "1a", 0.7448, 0.6972, 0.223], ["O", "1a", 0.7457, -0.0036, 0.7636], ["O", "1a", 0.7487, 0.7254, 0.3953], ["O", "1a", 0.7496, 0.8962, 0.1634], ["O", "1a", 0.7529, 0.4611, 0.4343], ["O", "1a", 0.759, 0.424, 0.8176], ["O", "1a", 0.8003, 0.3828, 0.2917], ["O", "1a", 0.8129, 0.9089, 0.6241], ["O", "1a", 0.8479, 0.0402, 0.1223], ["O", "1a", 0.867, 0.5667, 0.7926], ["O", "1a", 0.9018, 0.0575, 0.6605], ["O", "1a", 0.9075, 0.4776, 0.9315], ["O", "1a", 0.9076, 0.5236, 0.33], ["O", "1a", 0.9116, 0.9565, 0.2632], ["O", "1a", 0.9318, 0.3933, 0.0739], ["O", "1a", 0.9541, 0.9248, 0.8717], ["O", "1a", 0.971, 0.4049, 0.5369], ["O", "1a", 0.9746, 0.7396, 0.9733], ["O", "1a", 0.9743, 0.2127, 0.9736], ["O", "1a", 0.979, 0.2092, 0.4738], ["O", "1a", 0.9804, 0.8729, 0.4018], ["O", "1a", 0.9859, 0.2379, 0.6458], ["O", "1a", 0.9907, 0.2258, 0.8006], ["O", "1a", 0.9937, 0.6858, 0.4747], ["O", "1a", 0.999, 0.7246, 0.8026], ["O", "1a", 1.0035, 0.7041, 0.6488], ["O", "1a", 1.0042, 0.1938, 0.1463]], "relaxed_in": "MS2", "starting_structure": "a measured one from the Crystallography Open Database", "before_relaxation": {"space_group": "P1", "cell": {"a": 8.844, "b": 12.735, "c": 15.25, "alpha": 89.93, "beta": 89.99, "gamma": 69.72}, "sites": [["Na", "1a", 0, 0, 0], ["Na", "1a", 0.0025, 0.5098, 0.6592], ["Na", "1a", 0.0174, 0.4469, 0.1992], ["Na", "1a", 0.0224, 0.9625, 0.5289], ["Na", "1a", 0.1113, 0.5504, 0.8976], ["Na", "1a", 0.1203, 0.9934, 0.7582], ["Na", "1a", 0.124, 0.4772, 0.4324], ["Na", "1a", 0.1764, 0.9208, 0.2933], ["Na", "1a", 0.472, 0.0388, 0.7917], ["Na", "1a", 0.5167, 0.4963, 0.934], ["Na", "1a", 0.5195, 0.9737, 0.256], ["Na", "1a", 0.5231, 0.4264, 0.3996], ["Na", "1a", 0.6191, 0.0129, 0.0351], ["Na", "1a", 0.6266, 0.5157, 0.694], ["Na", "1a", 0.6404, 0.9753, 0.5073], ["Na", "1a", 0.6527, 0.4481, 0.1559], ["Be", "1a", 0.0294, 0.8028, 0.8827], ["Be", "1a", 0.0321, 0.2748, 0.0568], ["Be", "1a", 0.0405, 0.2827, 0.5473], ["Be", "1a", 0.0571, 0.751, 0.3886], ["Be", "1a", 0.0942, 0.1981, 0.8851], ["Be", "1a", 0.1, 0.6957, 0.051], ["Be", "1a", 0.1042, 0.1602, 0.3929], ["Be", "1a", 0.1083, 0.6684, 0.5578], ["Be", "1a", 0.2859, 0.3081, 0.802], ["Be", "1a", 0.2971, 0.7875, 0.6321], ["Be", "1a", 0.3056, 0.2641, 0.3047], ["Be", "1a", 0.3092, 0.7814, 0.1414], ["Be", "1a", 0.3294, 0.1906, 0.6412], ["Be", "1a", 0.3289, 0.7095, 0.8042], ["Be", "1a", 0.3299, 0.1873, 0.1324], ["Be", "1a", 0.3536, 0.662, 0.2982], ["Be", "1a", 0.5298, 0.2902, 0.0581], ["Be", "1a", 0.5354, 0.7984, 0.8928], ["Be", "1a", 0.5425, 0.2648, 0.5514], ["Be", "1a", 0.5459, 0.7662, 0.3854], ["Be", "1a", 0.5873, 0.201, 0.8906], ["Be", "1a", 0.6022, 0.6788, 0.0479], ["Be", "1a", 0.6065, 0.6871, 0.557], ["Be", "1a", 0.6148, 0.1574, 0.3841], ["Be", "1a", 0.7879, 0.3041, 0.8077], ["Be", "1a", 0.8017, 0.7743, 0.1429], ["Be", "1a", 0.8032, 0.7953, 0.6339], ["Be", "1a", 0.8116, 0.2641, 0.302], ["Be", "1a", 0.8241, 0.706, 0.8007], ["Be", "1a", 0.8313, 0.1758, 0.1346], ["Be", "1a", 0.8325, 0.1986, 0.643], ["Be", "1a", 0.8495, 0.6652, 0.3087], ["B", "1a", 0.0581, 0.2491, 0.7201], ["B", "1a", 0.0668, 0.736, 0.7201], ["B", "1a", 0.0751, 0.2052, 0.2217], ["B", "1a", 0.0776, 0.719, 0.2201], ["B", "1a", 0.2983, 0.2576, 0.9704], ["B", "1a", 0.3018, 0.4925, 0.0885], ["B", "1a", 0.3069, 0.7564, 0.9718], ["B", "1a", 0.3118, 0.9954, 0.9335], ["B", "1a", 0.3141, 0.4692, 0.2566], ["B", "1a", 0.3169, 0.982, 0.1032], ["B", "1a", 0.3259, 0.9886, 0.6025], ["B", "1a", 0.3265, 0.2142, 0.4708], ["B", "1a", 0.3291, 0.7163, 0.4704], ["B", "1a", 0.3363, 0.9676, 0.4331], ["B", "1a", 0.3386, 0.4991, 0.7599], ["B", "1a", 0.3451, 0.4696, 0.5889], ["B", "1a", 0.56, 0.7553, 0.7199], ["B", "1a", 0.5625, 0.241, 0.722], ["B", "1a", 0.5708, 0.2164, 0.22], ["B", "1a", 0.585, 0.7037, 0.2192], ["B", "1a", 0.7959, 0.003, 0.8471], ["B", "1a", 0.8056, 0.2468, 0.9714], ["B", "1a", 0.8122, 0.749, 0.9709], ["B", "1a", 0.8126, 0.482, 0.5125], ["B", "1a", 0.8151, 0.2298, 0.4704], ["B", "1a", 0.8161, 0.9964, 0.678], ["B", "1a", 0.8167, 0.4661, 0.3471], ["B", "1a", 0.8209, 0.7303, 0.4698], ["B", "1a", 0.83, 0.973, 0.179], ["B", "1a", 0.8353, 0.499, 0.8435], ["B", "1a", 0.8389, 0.4804, 0.0116], ["B", "1a", 0.8614, 0.9582, 0.3486], ["O", "1a", 0, 0.7215, 0.1423], ["O", "1a", 0.0072, 0.1879, 0.2985], ["O", "1a", 0.0105, 0.701, 0.2976], ["O", "1a", 0.1843, 0.0297, 0.4107], ["O", "1a", 0.1979, 0.5389, 0.5634], ["O", "1a", 0.2043, 0.2634, 0.7195], ["O", "1a", 0.2068, 0.5687, 0.0318], ["O", "1a", 0.2081, 0.7584, 0.719], ["O", "1a", 0.2094, 0.0693, 0.8768], ["O", "1a", 0.2144, 0.2308, 0.2205], ["O", "1a", 0.2153, 0.273, 0.893], ["O", "1a", 0.2244, 0.2505, 0.0481], ["O", "1a", 0.2242, 0.735, 0.2226], ["O", "1a", 0.2254, 0.768, 0.8933], ["O", "1a", 0.2256, 0.7662, 0.0497], ["O", "1a", 0.2391, 0.735, 0.5465], ["O", "1a", 0.2398, 0.2351, 0.5467], ["O", "1a", 0.2416, 0.4859, 0.1728], ["O", "1a", 0.2447, 0.2201, 0.3927], ["O", "1a", 0.2468, 0.9201, 0.6258], ["O", "1a", 0.2545, 0.4376, 0.7924], ["O", "1a", 0.2555, 0.9848, 0.0178], ["O", "1a", 0.2571, 0.7049, 0.3931], ["O", "1a", 0.285, 0.3937, 0.311], ["O", "1a", 0.2996, 0.9064, 0.1613], ["O", "1a", 0.3532, 0.0625, 0.658], ["O", "1a", 0.3751, 0.5769, 0.8082], ["O", "1a", 0.3909, 0.0552, 0.1254], ["O", "1a", 0.3922, 0.9803, 0.5174], ["O", "1a", 0.4007, 0.4792, 0.6742], ["O", "1a", 0.4037, 0.5311, 0.2819], ["O", "1a", 0.4402, 0.8964, 0.3763], ["O", "1a", 0.4438, 0.3934, 0.5339], ["O", "1a", 0.452, 0.4222, 0.0659], ["O", "1a", 0.46, 0.2443, 0.972], ["O", "1a", 0.4625, 0.9301, 0.9092], ["O", "1a", 0.4704, 0.7326, 0.9692], ["O", "1a", 0.4804, 0.7574, 0.7976], ["O", "1a", 0.4844, 0.235, 0.7996], ["O", "1a", 0.4855, 0.713, 0.4713], ["O", "1a", 0.4882, 0.2256, 0.1429], ["O", "1a", 0.4914, 0.1917, 0.4707], ["O", "1a", 0.4961, 0.2211, 0.645], ["O", "1a", 0.4957, 0.7302, 0.6441], ["O", "1a", 0.5042, 0.1928, 0.2956], ["O", "1a", 0.5056, 0.7025, 0.1416], ["O", "1a", 0.51, 0.7018, 0.2974], ["O", "1a", 0.6881, 0.5491, 0.0326], ["O", "1a", 0.69, 0.071, 0.9044], ["O", "1a", 0.7025, 0.2645, 0.7218], ["O", "1a", 0.7059, 0.7716, 0.7191], ["O", "1a", 0.7174, 0.2304, 0.22], ["O", "1a", 0.7169, 0.267, 0.8955], ["O", "1a", 0.72, 0.0286, 0.382], ["O", "1a", 0.722, 0.5607, 0.5693], ["O", "1a", 0.7288, 0.2491, 0.05], ["O", "1a", 0.7309, 0.7604, 0.5451], ["O", "1a", 0.7321, 0.2351, 0.3921], ["O", "1a", 0.7324, 0.755, 0.8931], ["O", "1a", 0.7364, 0.2334, 0.5482], ["O", "1a", 0.7355, 0.7455, 0.0484], ["O", "1a", 0.7384, 0.7074, 0.2192], ["O", "1a", 0.7413, 0.0055, 0.7604], ["O", "1a", 0.7425, 0.7351, 0.3914], ["O", "1a", 0.745, 0.9058, 0.1601], ["O", "1a", 0.7489, 0.4701, 0.4306], ["O", "1a", 0.753, 0.4337, 0.8154], ["O", "1a", 0.7941, 0.3926, 0.2882], ["O", "1a", 0.806, 0.9188, 0.6212], ["O", "1a", 0.8453, 0.0487, 0.1197], ["O", "1a", 0.8631, 0.5754, 0.7892], ["O", "1a", 0.8957, 0.0671, 0.6572], ["O", "1a", 0.9011, 0.4884, 0.9285], ["O", "1a", 0.9014, 0.5335, 0.3259], ["O", "1a", 0.903, 0.9671, 0.2608], ["O", "1a", 0.9279, 0.4038, 0.0701], ["O", "1a", 0.9465, 0.9344, 0.8699], ["O", "1a", 0.9655, 0.4145, 0.534], ["O", "1a", 0.9684, 0.7486, 0.9699], ["O", "1a", 0.9691, 0.2234, 0.9701], ["O", "1a", 0.9747, 0.2181, 0.4702], ["O", "1a", 0.9746, 0.883, 0.3982], ["O", "1a", 0.9812, 0.247, 0.6426], ["O", "1a", 0.9853, 0.236, 0.7972], ["O", "1a", 0.9874, 0.6957, 0.471], ["O", "1a", 0.9923, 0.7348, 0.799], ["O", "1a", 0.9978, 0.714, 0.645], ["O", "1a", 0.9995, 0.2037, 0.1427]]}}, "values": {"volume_Å3_per_atom": 9.53, "density_g_per_cm3": 2.5, "formation_energy_eV_per_atom": -2.56, "band_gap_eV": 5.37, "least_direct_gap_eV": 5.37, "magnetic_order": "none"}, "measured": ["The calculation began from the structure of COD 4121298 (Journal of the American Chemical Society, 2013, doi:10.1021/ja410543w)."], "notes_on_the_results": {"notes": ["Relaxed Na₂Be₄(B₂O₅)(BO₃)₂: space group P1, 168 atoms in the primitive cell, 9.53 Å³ per atom, 2.50 g/cm³", "Neighbours: Na1 has 9 O (3 at 2.23 to 2.27 and 6 at 2.67 to 3.33 Å) and 2 Be at 2.98 and 3.07 Å [2 more O at 3.42 to 3.43 Å]. Na2 and Na7 have 7 O (5 at 2.31 to 2.68 and 2 at 3.01 to 3.20 Å) and 1 Be at 2.92 to 3.06 Å [more O from 3.35 Å]. Na3 has 6 O (3 at 2.26 to 2.29 and 3 at 2.64 to 2.77 Å) [1 more O at 3.23 Å]. Na4 and Na13 have 6 O at 2.29 to 2.93 Å [more O from 3.03 Å]. Na5 has 7 O (3 at 2.23 to 2.31 and 4 at 2.62 to 2.84 Å) [1 more O at 3.24 Å]. Na6 has 7 O (4 at 2.31 to 2.55 and 3 at 2.89 to 2.93 Å) [1 more O at 3.29 Å]. Na8 has 7 O (6 at 2.26 to 2.56 and 1 at 2.97 Å) and 1 Be at 2.90 Å [2 more O at 3.23 to 3.25 Å]. Na9 and Na12 have 6 O at 2.25 to 2.84 Å [more O from 3.20 Å]. Na10 has 7 O (3 at 2.32 to 2.37 and 4 at 2.66 to 2.99 Å) [2 more O at 3.34 to 3.39 Å]. Na11 has 6 O (3 at 2.30 to 2.36 and 3 at 2.76 to 2.84 Å) [2 more O at 3.31 to 3.38 Å]. Na14 has 8 O (3 at 2.23 to 2.24 and 5 at 2.60 to 3.22 Å) and 2 Be at 2.95 and 3.16 Å [1 more O at 3.53 Å]. Na15 has 5 O (3 at 2.19 to 2.22 and 2 at 2.60 to 2.67 Å) [1 more O at 3.04 Å]. Na16 has 8 O at 2.35 to 3.04 Å and 1 Be at 2.99 Å [3 more O at 3.50 to 3.61 Å]. Be1 to Be32 have 4 O at 1.57 to 1.69 Å [BeO₄ tetrahedron, angles 104 to 118°]. B1 to B32 have 3 O at 1.35 to 1.41 Å. O1 to O3, O11, O12, O14, O17, O38, O40, O41, O43, O47, O51, O59 to O62, O64, O81, O83 and O88 have 1 B at 1.36 to 1.38 Å and 2 Be at 1.61 to 1.67 Å. O4, O25, O26, O31, O36, O54, O55, O67 and O76 have 1 B at 1.35 to 1.36 Å, 1 Be at 1.58 to 1.60 Å and 2 Na (1 at 2.22 to 2.28 and 1 at 2.61 to 2.89 Å). O5, O9, O20, O28, O32, O34, O48, O65, O72, O74, O78 and O82 have 1 B at 1.35 to 1.36 Å, 1 Be at 1.57 to 1.61 Å and 2 Na at 2.29 to 2.56 Å. O6 has 1 B at 1.37 Å, 2 Be at 1.64 and 1.66 Å and 2 Na at 3.20 Å. O7, O21 and O33 have 1 B at 1.35 Å, 1 Be at 1.58 to 1.60 Å and 2 Na (1 at 2.23 to 2.25 and 1 at 2.99 to 3.03 Å). O8, O10, O16, O35, O37, O42, O45, O52, O53, O56, O80, O84 and O85 have 1 B at 1.36 to 1.38 Å, 2 Be at 1.62 to 1.69 Å and 1 Na at 2.65 to 2.96 Å. O13, O39, O44, O57, O58, O79, O86 and O87 have 1 B at 1.37 to 1.38 Å, 2 Be at 1.62 to 1.68 Å and 1 Na at 2.47 to 2.64 Å. O15, O19, O23, O46 and O50 have 1 B at 1.37 to 1.38 Å, 2 Be at 1.62 to 1.67 Å and 1 Na at 2.97 to 3.17 Å. O18, O22, O29, O30, O63, O66, O73 and O75 have 2 B at 1.39 to 1.41 Å (128 to 138° apart) and 1 Na at 2.19 to 2.33 Å. O24, O27, O49, O68 and O71 have 1 B at 1.36 to 1.37 Å, 1 Be at 1.59 to 1.61 Å and 3 Na (1 at 2.29 to 2.35 and 2 at 2.63 to 2.85 Å). O69, O70 and O77 have 1 B at 1.35 to 1.36 Å, 1 Be at 1.58 to 1.59 Å and 2 Na (1 at 2.22 to 2.27 and 1 at 2.52 to 2.57 Å). The shortest Be–Be distance is 2.73 Å, Na–B 2.73 Å and Na–Na 3.28 Å.", "DFT ends in this structure both from the starting structure and from a learned potential's guess.", "Formation energy: −2.560 eV per atom, from bcc Na (space group Im-3m), hcp Be (space group P6_3/mmc), α-rhombohedral B (space group R-3m) and O₂ molecules.", "Magnetism: no moments survive from a start with parallel spins.", "Band gap (MS2): 5.37 eV, direct, at Γ."]}, "run_times": {"this_calculation": ["The learned potential PET-MAD, first guess at the structure, which DFT may not use (168 atoms): 5.6 min on 4 vCPUs (AMD EPYC).", "VASP, MS2 single point, 2 runs (168 atoms, 4 k-points, spin-polarised, light settings): 45 to 47 min each on 16 vCPUs (Intel Xeon).", "VASP, MS2 single point (168 atoms, 12 k-points): 45 min on 32 vCPUs (AMD EPYC).", "The learned potential PET-OMat, finite-difference Hessian to precondition DFT's relaxation, 2 runs (168 atoms): 4.9 to 5.4 min each on 4 vCPUs (Intel Xeon).", "VASP, MS2 relaxation, 2 runs (168 atoms, 4 k-points): 98 min (7 steps) and 3.0 h (17 steps) on 32 vCPUs.", "VASP, MS2 single point with band energies (168 atoms, 8 k-points, bands at 59 k-points): 4.0 h on 32 vCPUs (AMD EPYC).", "Together these used 327 vCPU-hours."]}}